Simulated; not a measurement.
{"material": "amorphous Tb₁O₁.₂₉N₀.₁₄ on Si₃Ge", "family": "amorphous insulators on silicon, germanium and other cubic channels", "design": {"channel": "Si3Ge", "host": "Tb", "guest": null, "share": 0.5, "nitrogen": 0.1}, "what": "one periodic stack of amorphous Tb₁O₁.₂₉N₀.₁₄ and Si₃Ge(001), with two interfaces", "formula": "Tb46Ge24N8O73Si64", "method": "A stack is periodic, with two abrupt interfaces on Si₃Ge(001), and has no native oxide, interlayer, hydrogen or fixed charge. The insulator has just enough extra anions to take the electrons of the faces' cut bonds. The channel is an unstrained, ordered cell of eight atoms, and not a random alloy. The insulator was melted and quenched between the faces by the learned potential PET-MAD, with every mass set to 25 u, under restraints that keep the channel whole, its back bonds free of anions, the anions apart and the film unpolarised. Then r²SCAN relaxed it for up to about eight steps at one k-point, with the channel's inner planes held, and lined up the two sides by the potentials at their atoms. The insulator's edges are medians over 6 cells of the glass alone, which PET-MAD quenched and r²SCAN relaxed. They are from PBE0 with 1/ε∞ of exact exchange, in one snapshot of PET-MAD's zero-point and 300 K vibrations. The channel's edges are HSE06's at r²SCAN's lattice, with the valence edge raised as spin–orbit coupling raises r²SCAN's. The code is our DFT code, but for the channel's lattice and spin–orbit shift and the glass's ε∞, which are VASP's.", "check_against_measurements": {"summary": "This method failed its check, against internal photoemission from one group on 12 channels and photoemission from seven groups on silicon. Between channels, a change in the insulator's conduction edge over the channel's valence edge was 0.68 eV off (root mean square), where 0.5 was allowed and predicting no change gives 0.70. A change of insulator was 0.69 eV off for electrons, against 0.64, and 0.87 for holes, against 0.92. Without silica, both were about twice as far off as predicting no change. Against internal photoemission, the conduction edges of insulators other than silica lay 0.5 eV too low on silicon, on average, and 0.5 eV too high on germanium. Barriers for holes were 0.7 eV too high on average, and Al₂O₃'s and HfO₂'s on silicon 0.9 to 2.3 eV too high. Nine of the alloy channels weren't compared, SiGe among them. The channel's gap, which the barrier for electrons subtracts, is unchecked, as are the density, the permittivity and the bonds.", "properties": {}}, "known_limit": "Where our DFT code holds a lanthanide's 4f shell in the core, it uses pslibrary's PAW files with an added f projector. That projector was set by agreement with VASP, so a repeat in VASP isn't wholly independent.", "caveats": ["The potential feels no long-range field, and it sets where the ions near the interface end up, and so the interface's dipole. Melting eight pairs again in r²SCAN moved their mean barriers by up to 0.7 eV, and the standard errors leave that out.", "A stack has a gap if r²SCAN gives it over 0.3 eV at its one k-point. The others are averaged in, and the mean is unsound if they are the majority.", "The learned potential treated Tb as Y. DFT has Tb with its 4f shell in the core, so the edges leave out any 4f levels.", "By our own rule, a cell is partly crystallised if its cations' strongest Bragg peak is over half a perfect crystal's. Glassy ones have 0.15 to 0.4 of it, and some lie between.", "The hybrid's gaps of these glasses can miss those of real films by about 2 eV either way. Silica's is 9.9 eV against a measured 8.9 (Afanas'ev and Stesmans, 2000)."], "this_stack": {"electron_barrier_ev": 1.569, "hole_barrier_ev": 1.649, "r2scan_gap_at_one_k_point_ev": 1.119}, "mean_of_all_stacks": {"electron_barrier_ev": 1.836, "hole_barrier_ev": 1.381, "percent_with_a_gap": 80.0}, "partly_crystallised": false, "strongest_bragg_peak_of_the_cations": 0.431, "mean_atom_of_the_channel_faces": {"bonds_to_insulator_anions": 2.062, "bonds_to_insulator_cations": 0.0, "bonds_along_the_face": 0.0, "share_with_under_four_bonds": 0.0}, "largest_force_left_ev_angstrom": 0.063, "quench_ps": 13.8, "structure_from_learned_potential": {"lattice_angstrom": [[10.99, 0.0, 0.0], [0.0, 10.99, 0.0], [0.0, 0.0, 32.76]], "sites_fractional": [["Si", 0.0296, 0.0182, 0.4186], ["Si", 0.2452, 0.2441, 0.4237], ["Si", 0.0042, 0.5316, 0.4266], ["Si", 0.2203, 0.7265, 0.4244], ["Si", 0.5122, 0.0294, 0.4179], ["Si", 0.7229, 0.2262, 0.4231], ["Si", 0.4605, 0.4659, 0.4212], ["Si", 0.7435, 0.7563, 0.4172], ["Ge", 0.1097, 0.3741, 0.3857], ["Si", 0.372, 0.1357, 0.3773], ["Ge", 0.1241, 0.868, 0.3774], ["Si", 0.3694, 0.625, 0.3827], ["Ge", 0.6174, 0.3693, 0.3795], ["Si", 0.8737, 0.1254, 0.3824], ["Ge", 0.6134, 0.8769, 0.3767], ["Si", 0.8757, 0.6319, 0.3787], ["Si", 0.9951, 0.2501, 0.3384], ["Ge", 0.2529, 0.9997, 0.3357], ["Si", 0.9981, 0.7487, 0.3347], ["Ge", 0.2438, 0.4968, 0.3389], ["Si", 0.4986, 0.2499, 0.3344], ["Ge", 0.752, 0.0013, 0.3366], ["Si", 0.4919, 0.7451, 0.3367], ["Ge", 0.7491, 0.5002, 0.3371], ["Si", 0.1236, 0.1264, 0.2935], ["Si", 0.3764, 0.3736, 0.2935], ["Si", 0.1236, 0.6264, 0.2935], ["Si", 0.3764, 0.8736, 0.2935], ["Si", 0.6236, 0.1264, 0.2935], ["Si", 0.8764, 0.3736, 0.2935], ["Si", 0.6236, 0.6264, 0.2935], ["Si", 0.8764, 0.8736, 0.2935], ["Si", 0.9986, 0.0014, 0.2525], ["Si", 0.2514, 0.2486, 0.2525], ["Si", 0.9986, 0.5014, 0.2525], ["Si", 0.2514, 0.7486, 0.2525], ["Si", 0.4986, 0.0014, 0.2525], ["Si", 0.7514, 0.2486, 0.2525], ["Si", 0.4986, 0.5014, 0.2525], ["Si", 0.7514, 0.7486, 0.2525], ["Ge", 0.1236, 0.3736, 0.2106], ["Si", 0.3764, 0.1264, 0.2106], ["Ge", 0.1236, 0.8736, 0.2106], ["Si", 0.3764, 0.6264, 0.2106], ["Ge", 0.6236, 0.3736, 0.2106], ["Si", 0.8764, 0.1264, 0.2106], ["Ge", 0.6236, 0.8736, 0.2106], ["Si", 0.8764, 0.6264, 0.2106], ["Si", 0.9986, 0.2486, 0.1677], ["Ge", 0.2514, 0.0014, 0.1677], ["Si", 0.9986, 0.7486, 0.1677], ["Ge", 0.2514, 0.5014, 0.1677], ["Si", 0.4986, 0.2486, 0.1677], ["Ge", 0.7514, 0.0014, 0.1677], ["Si", 0.4986, 0.7486, 0.1677], ["Ge", 0.7514, 0.5014, 0.1677], ["Si", 0.1236, 0.1264, 0.1258], ["Si", 0.3764, 0.3736, 0.1258], ["Si", 0.1236, 0.6264, 0.1258], ["Si", 0.3764, 0.8736, 0.1258], ["Si", 0.6236, 0.1264, 0.1258], ["Si", 0.8764, 0.3736, 0.1258], ["Si", 0.6236, 0.6264, 0.1258], ["Si", 0.8764, 0.8736, 0.1258], ["Si", 0.0055, 0.9948, 0.0841], ["Si", 0.2498, 0.2519, 0.086], ["Si", 0.0014, 0.499, 0.0844], ["Si", 0.2509, 0.7474, 0.0825], ["Si", 0.4986, 0.0039, 0.0852], ["Si", 0.7529, 0.246, 0.0842], ["Si", 0.4963, 0.5019, 0.0832], ["Si", 0.752, 0.7483, 0.0862], ["Ge", 0.1229, 0.3687, 0.0419], ["Si", 0.3829, 0.14, 0.0453], ["Ge", 0.1204, 0.8624, 0.0378], ["Si", 0.3716, 0.6264, 0.0383], ["Ge", 0.6187, 0.3645, 0.0431], ["Si", 0.8874, 0.1248, 0.0434], ["Ge", 0.6253, 0.8755, 0.0453], ["Si", 0.8801, 0.6288, 0.0447], ["Si", 0.024, 0.224, 0.9985], ["Ge", 0.248, 0.0209, 0.0058], ["Si", 0.9697, 0.7562, 0.9948], ["Ge", 0.2634, 0.4715, 0.996], ["Si", 0.4769, 0.2715, 0.9958], ["Ge", 0.7771, 0.9805, 0.0032], ["Si", 0.5264, 0.7342, 0.0023], ["Ge", 0.745, 0.504, 0.005], ["Tb", 0.3058, 0.2655, 0.8144], ["Tb", 0.9652, 0.2492, 0.8515], ["O", 0.2698, 0.2114, 0.4746], ["O", 0.5359, 0.1315, 0.6894], ["O", 0.22, 0.7027, 0.598], ["O", 0.2402, 0.1692, 0.6106], ["O", 0.0218, 0.0885, 0.8818], ["O", 0.0104, 0.6971, 0.8239], ["O", 0.8327, 0.9323, 0.8377], ["O", 0.5033, 0.5289, 0.6019], ["Tb", 0.5476, 0.9424, 0.6559], ["Tb", 0.3355, 0.4098, 0.9046], ["O", 0.2378, 0.3983, 0.6502], ["Tb", 0.7503, 0.2517, 0.9425], ["O", 0.8432, 0.2092, 0.7992], ["O", 0.9372, 0.0008, 0.5468], ["Tb", 0.3613, 0.924, 0.8428], ["O", 0.499, 0.5154, 0.8955], ["O", 0.655, 0.6706, 0.4466], ["O", 0.5031, 0.2582, 0.779], ["O", 0.8235, 0.8035, 0.6074], ["Tb", 0.2461, 0.8222, 0.6574], ["N", 0.4446, 0.765, 0.8147], ["N", 0.3165, 0.4594, 0.8365], ["O", 0.7131, 0.5836, 0.6924], ["O", 0.2748, 0.5253, 0.536], ["O", 0.6504, 0.0337, 0.7898], ["Tb", 0.0025, 0.7203, 0.6109], ["O", 0.6633, 0.4411, 0.8095], ["O", 0.7231, 0.0428, 0.9568], ["O", 0.5076, 0.476, 0.4695], ["Tb", 0.7825, 0.9933, 0.5895], ["O", 0.0468, 0.9349, 0.7914], ["O", 0.9466, 0.5084, 0.7731], ["O", 0.8686, 0.8517, 0.7313], ["O", 0.999, 0.678, 0.955], ["O", 0.2033, 0.9144, 0.88], ["Tb", 0.5175, 0.5855, 0.6687], ["O", 0.5268, 0.9698, 0.8773], ["N", 0.7734, 0.4677, 0.9513], ["Tb", 0.0869, 0.0462, 0.5862], ["Tb", 0.3944, 0.0824, 0.5777], ["O", 0.765, 0.326, 0.7143], ["O", 0.1869, 0.4871, 0.9465], ["O", 0.1164, 0.6263, 0.4386], ["O", 0.7142, 0.8612, 0.5343], ["Tb", 0.9345, 0.5235, 0.5405], ["O", 0.1448, 0.1143, 0.4232], ["O", 0.0386, 0.9587, 0.4648], ["Tb", 0.527, 0.9944, 0.9408], ["O", 0.958, 0.286, 0.9591], ["O", 0.7426, 0.9899, 0.6636], ["O", 0.792, 0.8526, 0.4512], ["Tb", 0.5866, 0.8302, 0.4859], ["N", 0.379, 0.3701, 0.976], ["O", 0.4963, 0.3921, 0.6852], ["Tb", 0.4958, 0.0652, 0.7518], ["O", 0.081, 0.9014, 0.6313], ["Tb", 0.015, 0.884, 0.8545], ["Tb", 0.1639, 0.5311, 0.6978], ["Tb", 0.9103, 0.8562, 0.506], ["O", 0.5901, 0.0718, 0.5998], ["O", 0.2081, 0.8666, 0.7254], ["Tb", 0.6009, 0.4119, 0.7419], ["O", 0.3455, 0.3737, 0.4311], ["O", 0.326, 0.6431, 0.6757], ["O", 0.1958, 0.6161, 0.7586], ["Tb", 0.9333, 0.9618, 0.6758], ["Tb", 0.0397, 0.7537, 0.7559], ["O", 0.5488, 0.2021, 0.9589], ["Tb", 0.9467, 0.3135, 0.7515], ["Tb", 0.6353, 0.6117, 0.9252], ["O", 0.9264, 0.5102, 0.4689], ["O", 0.45, 0.2829, 0.5534], ["Tb", 0.726, 0.1912, 0.6668], ["O", 0.2988, 0.2202, 0.8812], ["O", 0.7051, 0.6806, 0.8701], ["Tb", 0.6909, 0.7507, 0.7278], ["Tb", 0.087, 0.2269, 0.6639], ["O", 0.1281, 0.1259, 0.9815], ["O", 0.7647, 0.2511, 0.8801], ["Tb", 0.3599, 0.3751, 0.5033], ["Tb", 0.3015, 0.521, 0.6028], ["Tb", 0.161, 0.0544, 0.751], ["O", 0.7308, 0.3479, 0.6262], ["O", 0.012, 0.392, 0.6914], ["Tb", 0.2853, 0.7376, 0.5347], ["O", 0.9803, 0.4532, 0.8687], ["N", 0.1083, 0.2922, 0.7992], ["Tb", 0.7129, 0.4902, 0.4729], ["O", 0.2502, 0.1747, 0.7058], ["N", 0.9409, 0.1216, 0.6277], ["Tb", 0.3716, 0.7361, 0.7512], ["O", 0.5146, 0.8697, 0.7214], ["O", 0.4822, 0.75, 0.5345], ["N", 0.9828, 0.1129, 0.7206], ["O", 0.9506, 0.5274, 0.6062], ["Tb", 0.2473, 0.0027, 0.4746], ["O", 0.5764, 0.7546, 0.6369], ["O", 0.9995, 0.7062, 0.54], ["O", 0.6223, 0.119, 0.4338], ["Tb", 0.3781, 0.2484, 0.6657], ["Tb", 0.1901, 0.0849, 0.9128], ["Tb", 0.8568, 0.0123, 0.7765], ["Tb", 0.9839, 0.4901, 0.9334], ["Tb", 0.8264, 0.5806, 0.8219], ["O", 0.3308, 0.0573, 0.7924], ["Tb", 0.6486, 0.7075, 0.5777], ["O", 0.5237, 0.7902, 0.9561], ["O", 0.6252, 0.6234, 0.9956], ["O", 0.7556, 0.2988, 0.4638], ["Tb", 0.1217, 0.5091, 0.8142], ["Tb", 0.6151, 0.3864, 0.5761], ["O", 0.8753, 0.8645, 0.983], ["Tb", 0.6643, 0.2323, 0.8233], ["O", 0.7255, 0.7183, 0.7891], ["O", 0.4539, 0.9727, 0.4605], ["N", 0.7302, 0.5233, 0.5399], ["O", 0.3301, 0.0037, 0.959], ["Tb", 0.6546, 0.8498, 0.8358], ["O", 0.513, 0.5971, 0.7429], ["O", 0.2628, 0.7912, 0.4674], ["O", 0.3671, 0.9553, 0.6298], ["Tb", 0.8471, 0.4709, 0.6626], ["O", 0.0502, 0.6811, 0.6803], ["O", 0.2612, 0.9673, 0.5392], ["Tb", 0.4923, 0.5655, 0.8293]]}, "structure_after_r2scan": {"lattice_angstrom": [[10.99, 0.0, 0.0], [0.0, 10.99, 0.0], [0.0, 0.0, 32.76]], "sites_fractional": [["Si", 0.0289, 0.0188, 0.4172], ["Si", 0.2453, 0.2445, 0.422], ["Si", 0.0054, 0.5334, 0.4231], ["Si", 0.2211, 0.7275, 0.4211], ["Si", 0.5123, 0.0298, 0.4164], ["Si", 0.7225, 0.2265, 0.4218], ["Si", 0.4618, 0.465, 0.4192], ["Si", 0.744, 0.7573, 0.4153], ["Ge", 0.1089, 0.3741, 0.3845], ["Si", 0.3718, 0.1348, 0.3763], ["Ge", 0.1218, 0.869, 0.376], ["Si", 0.371, 0.6248, 0.3814], ["Ge", 0.6181, 0.3696, 0.3785], ["Si", 0.8729, 0.1258, 0.382], ["Ge", 0.6127, 0.8772, 0.3758], ["Si", 0.8751, 0.6332, 0.3769], ["Si", 0.9947, 0.249, 0.3376], ["Ge", 0.253, 0.9995, 0.335], ["Si", 0.998, 0.7486, 0.3335], ["Ge", 0.244, 0.4965, 0.3381], ["Si", 0.4985, 0.2493, 0.3338], ["Ge", 0.7521, 0.002, 0.3361], ["Si", 0.4921, 0.745, 0.3357], ["Ge", 0.7492, 0.5002, 0.3363], ["Si", 0.1236, 0.1264, 0.2935], ["Si", 0.3764, 0.3736, 0.2935], ["Si", 0.1236, 0.6264, 0.2935], ["Si", 0.3764, 0.8736, 0.2935], ["Si", 0.6236, 0.1264, 0.2935], ["Si", 0.8764, 0.3736, 0.2935], ["Si", 0.6236, 0.6264, 0.2935], ["Si", 0.8764, 0.8736, 0.2935], ["Si", 0.9986, 0.0014, 0.2525], ["Si", 0.2514, 0.2486, 0.2525], ["Si", 0.9986, 0.5014, 0.2525], ["Si", 0.2514, 0.7486, 0.2525], ["Si", 0.4986, 0.0014, 0.2525], ["Si", 0.7514, 0.2486, 0.2525], ["Si", 0.4986, 0.5014, 0.2525], ["Si", 0.7514, 0.7486, 0.2525], ["Ge", 0.1236, 0.3736, 0.2106], ["Si", 0.3764, 0.1264, 0.2106], ["Ge", 0.1236, 0.8736, 0.2106], ["Si", 0.3764, 0.6264, 0.2106], ["Ge", 0.6236, 0.3736, 0.2106], ["Si", 0.8764, 0.1264, 0.2106], ["Ge", 0.6236, 0.8736, 0.2106], ["Si", 0.8764, 0.6264, 0.2106], ["Si", 0.9986, 0.2486, 0.1677], ["Ge", 0.2514, 0.0014, 0.1677], ["Si", 0.9986, 0.7486, 0.1677], ["Ge", 0.2514, 0.5014, 0.1677], ["Si", 0.4986, 0.2486, 0.1677], ["Ge", 0.7514, 0.0014, 0.1677], ["Si", 0.4986, 0.7486, 0.1677], ["Ge", 0.7514, 0.5014, 0.1677], ["Si", 0.1236, 0.1264, 0.1258], ["Si", 0.3764, 0.3736, 0.1258], ["Si", 0.1236, 0.6264, 0.1258], ["Si", 0.3764, 0.8736, 0.1258], ["Si", 0.6236, 0.1264, 0.1258], ["Si", 0.8764, 0.3736, 0.1258], ["Si", 0.6236, 0.6264, 0.1258], ["Si", 0.8764, 0.8736, 0.1258], ["Si", 0.0066, 0.9947, 0.084], ["Si", 0.2502, 0.2523, 0.0857], ["Si", 0.0023, 0.4986, 0.0846], ["Si", 0.2515, 0.7472, 0.0824], ["Si", 0.499, 0.004, 0.0852], ["Si", 0.7542, 0.2451, 0.0842], ["Si", 0.4976, 0.5012, 0.083], ["Si", 0.7511, 0.7494, 0.0861], ["Ge", 0.1251, 0.3714, 0.041], ["Si", 0.3856, 0.1413, 0.0451], ["Ge", 0.1228, 0.8645, 0.0377], ["Si", 0.3737, 0.6265, 0.038], ["Ge", 0.6218, 0.3642, 0.0429], ["Si", 0.8896, 0.1257, 0.043], ["Ge", 0.6259, 0.8782, 0.0444], ["Si", 0.8808, 0.6289, 0.0457], ["Si", 0.0284, 0.2246, 0.998], ["Ge", 0.2511, 0.0222, 0.0061], ["Si", 0.9721, 0.7559, 0.9966], ["Ge", 0.2701, 0.471, 0.9952], ["Si", 0.4816, 0.2708, 0.9958], ["Ge", 0.7816, 0.9805, 0.003], ["Si", 0.5302, 0.7325, 0.0024], ["Ge", 0.7488, 0.505, 0.0055], ["Tb", 0.315, 0.2697, 0.8129], ["Tb", 0.9732, 0.2557, 0.8517], ["O", 0.2655, 0.2143, 0.4729], ["O", 0.5569, 0.135, 0.6875], ["O", 0.2262, 0.7032, 0.5966], ["O", 0.2478, 0.1732, 0.6077], ["O", 0.0344, 0.0935, 0.8805], ["O", 0.0197, 0.7015, 0.824], ["O", 0.8441, 0.9425, 0.8376], ["O", 0.5122, 0.5268, 0.5998], ["Tb", 0.5578, 0.9458, 0.6542], ["Tb", 0.3472, 0.4138, 0.9037], ["O", 0.2486, 0.397, 0.6497], ["Tb", 0.7563, 0.2535, 0.9431], ["O", 0.853, 0.2154, 0.7984], ["O", 0.9401, 0.9974, 0.5452], ["Tb", 0.3754, 0.9292, 0.8423], ["O", 0.5132, 0.5178, 0.8933], ["O", 0.6556, 0.6699, 0.4442], ["O", 0.5144, 0.2632, 0.777], ["O", 0.8272, 0.7906, 0.5997], ["Tb", 0.2566, 0.8263, 0.6543], ["N", 0.4545, 0.7683, 0.8135], ["N", 0.3291, 0.4632, 0.8348], ["O", 0.7202, 0.5875, 0.6923], ["O", 0.2698, 0.5205, 0.535], ["O", 0.6602, 0.037, 0.7886], ["Tb", 0.0107, 0.7179, 0.6079], ["O", 0.6773, 0.4434, 0.8082], ["O", 0.7309, 0.0429, 0.9562], ["O", 0.5092, 0.4753, 0.4674], ["Tb", 0.7838, 0.985, 0.5871], ["O", 0.0562, 0.9347, 0.7904], ["O", 0.9593, 0.5221, 0.7701], ["O", 0.8737, 0.8561, 0.7304], ["O", 0.0079, 0.6787, 0.9572], ["O", 0.2157, 0.9211, 0.8791], ["Tb", 0.5269, 0.5883, 0.667], ["O", 0.5386, 0.9709, 0.8781], ["N", 0.7803, 0.4694, 0.9521], ["Tb", 0.0901, 0.0507, 0.5842], ["Tb", 0.3993, 0.0831, 0.5744], ["O", 0.7801, 0.3327, 0.7119], ["O", 0.1948, 0.488, 0.9454], ["O", 0.1186, 0.626, 0.4353], ["O", 0.7106, 0.8605, 0.5311], ["Tb", 0.9453, 0.5187, 0.5377], ["O", 0.1438, 0.1154, 0.4209], ["O", 0.0376, 0.9591, 0.4632], ["Tb", 0.5342, 0.9921, 0.9423], ["O", 0.9665, 0.2851, 0.9575], ["O", 0.7565, 0.9855, 0.6584], ["O", 0.7972, 0.8515, 0.4489], ["Tb", 0.5802, 0.8273, 0.4834], ["N", 0.3857, 0.3702, 0.9752], ["O", 0.5026, 0.3955, 0.6845], ["Tb", 0.5062, 0.0716, 0.7499], ["O", 0.0871, 0.9021, 0.6287], ["Tb", 0.0267, 0.8883, 0.8543], ["Tb", 0.1727, 0.5333, 0.6972], ["Tb", 0.9117, 0.8511, 0.5046], ["O", 0.5957, 0.0721, 0.5964], ["O", 0.2067, 0.8675, 0.7212], ["Tb", 0.6146, 0.4153, 0.7399], ["O", 0.3463, 0.3732, 0.4287], ["O", 0.333, 0.6441, 0.6729], ["O", 0.2053, 0.6219, 0.7577], ["Tb", 0.9464, 0.9631, 0.6751], ["Tb", 0.0393, 0.7497, 0.756], ["O", 0.554, 0.2015, 0.9589], ["Tb", 0.9591, 0.3203, 0.751], ["Tb", 0.6455, 0.6163, 0.9252], ["O", 0.9309, 0.5071, 0.4655], ["O", 0.4558, 0.2837, 0.5515], ["Tb", 0.7495, 0.1946, 0.6643], ["O", 0.3119, 0.2239, 0.8795], ["O", 0.7262, 0.6876, 0.8715], ["Tb", 0.6949, 0.7533, 0.7288], ["Tb", 0.1023, 0.2301, 0.6628], ["O", 0.133, 0.1267, 0.9814], ["O", 0.7738, 0.2566, 0.8801], ["Tb", 0.3621, 0.374, 0.5018], ["Tb", 0.3088, 0.5201, 0.602], ["Tb", 0.1731, 0.0506, 0.7492], ["O", 0.7403, 0.3563, 0.6255], ["O", 0.0241, 0.3932, 0.6901], ["Tb", 0.2747, 0.7293, 0.5313], ["O", 0.9876, 0.461, 0.868], ["N", 0.1167, 0.3032, 0.7992], ["Tb", 0.7167, 0.4898, 0.4708], ["O", 0.2683, 0.1729, 0.7044], ["N", 0.9495, 0.128, 0.627], ["Tb", 0.3787, 0.7406, 0.7504], ["O", 0.5201, 0.873, 0.7191], ["O", 0.4758, 0.7444, 0.5313], ["N", 0.9942, 0.1168, 0.7196], ["O", 0.9657, 0.5228, 0.6031], ["Tb", 0.2465, 0.0025, 0.4729], ["O", 0.5797, 0.7576, 0.6331], ["O", 0.018, 0.7018, 0.5359], ["O", 0.6212, 0.1201, 0.4322], ["Tb", 0.3941, 0.2459, 0.6626], ["Tb", 0.2021, 0.0903, 0.9125], ["Tb", 0.8673, 0.0174, 0.7757], ["Tb", 0.9906, 0.4925, 0.934], ["Tb", 0.8386, 0.5814, 0.8232], ["O", 0.3419, 0.0584, 0.7908], ["Tb", 0.648, 0.7022, 0.5735], ["O", 0.5278, 0.786, 0.9556], ["O", 0.6279, 0.6214, 0.9961], ["O", 0.7565, 0.2956, 0.4632], ["Tb", 0.1337, 0.5162, 0.8144], ["Tb", 0.6253, 0.3838, 0.5741], ["O", 0.875, 0.8605, 0.983], ["Tb", 0.6732, 0.2368, 0.8228], ["O", 0.737, 0.7206, 0.7899], ["O", 0.4529, 0.9753, 0.4591], ["N", 0.7381, 0.5236, 0.5374], ["O", 0.3347, 0.0016, 0.9598], ["Tb", 0.6695, 0.8541, 0.837], ["O", 0.5222, 0.6026, 0.742], ["O", 0.2646, 0.7914, 0.464], ["O", 0.3749, 0.9657, 0.629], ["Tb", 0.8619, 0.4798, 0.6621], ["O", 0.0459, 0.6711, 0.6771], ["O", 0.2603, 0.97, 0.5375], ["Tb", 0.5037, 0.5676, 0.827]]}, "definitions": "The barrier for holes is the channel's valence edge less the insulator's, and that for electrons is the insulator's conduction edge less the channel's. By our own rule, the glass's valence edge passes over one filled level for every 20 anions, which in oxides usually puts it 0.2 to 0.7 eV under the highest, and with nitrogen can put it further. Its conduction edge passes over up to as many empty levels that are spread over fewer than ten atoms.", "run_times": ["r²SCAN and HSE06 on the channel's crystal in our DFT code (8 atoms): 120 s on 16 vCPUs (Intel Xeon).", "melt, quench and vibrations of the glass with PET-MAD, 6 runs (97 atoms): 5,318 to 5,458 s each on 4 vCPUs (AMD EPYC).", "r²SCAN relaxation of the glass in our DFT code, 6 runs (97 atoms): 115 to 506 s each on 16 vCPUs (AMD EPYC, Intel Xeon).", "levels of the glass in our DFT code, once with HSE06 and twice with dielectric-dependent PBE0, 6 runs (97 atoms): 297 to 489 s each on 16 vCPUs (AMD EPYC, Intel Xeon).", "melt and quench of the insulator on the channel with PET-MAD, 10 runs (215 atoms): 557 to 1,071 s each on 16 vCPUs (AMD EPYC, Intel Xeon).", "r²SCAN relaxation of the stack in our DFT code, 10 runs (215 atoms): 243 to 434 s each on 16 vCPUs (AMD EPYC, Intel Xeon)."]}